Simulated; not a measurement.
{"material": "amorphous Y₀.₇Ga₀.₃O₀.₉₁N₀.₃₉ on 4H-SiC", "family": "amorphous insulators on GaN and silicon carbide", "design": {"channel": "4H-SiC", "host": "Y", "guest": "Ga", "share": 0.3, "nitrogen": 0.3}, "what": "one cell of amorphous Y₀.₇Ga₀.₃O₀.₉₁N₀.₃₉", "formula": "Ga14Y32N18O42", "method": "Quenched from the melt with the learned potential PET-MAD, which also gave the vibrations, and relaxed with its cell in r²SCAN (our DFT code). The gap with vibrations is from one snapshot, so its difference from the gap at rest is noisy. A gap is at Γ. It passes over one filled level for every 20 anions, and up to as many empty ones that are spread over fewer than ten atoms. The optical permittivity is from r²SCAN in VASP.", "check_against_measurements": {"summary": "Barriers for holes were compared with 18 photoemission values from three groups, mostly of simple oxides on GaN. A change of insulator within one group's values was 0.63 eV off, against 1.03 eV for predicting no change, but among the metal oxides alone it was hardly better than predicting no change. Barriers for electrons failed the same check (1.6 eV off, no better than no change), and oxynitrides, the interface's own dipole and the other properties are unchecked.", "properties": {"barrier for holes": {"bar": "missed, with an error in a change of 0.63 eV, where 0.5 was allowed and predicting no change gives 1.03", "least_change_taken_as_resolved": "0.65 eV"}}, "failed": {"barrier for electrons": "an error in a change of 1.63 eV, against a bar of 0.50 and 1.60 for predicting no change"}}, "known_limit": "Against 12 measured cases on GaN and SiC, ten of this method's conduction edges were within about 0.8 eV, as often high as low. MgO's was about 3 eV too low, and that of an oxide of Al and Ti 1.5 eV too high. So a change in the barrier for electrons between insulators was no better than predicting none.", "caveats": ["By our own rule, a cell is partly crystallised if its cations' strongest Bragg peak is over half a perfect crystal's. Glassy ones have 0.15 to 0.4 of it, and some lie between.", "The hybrid's gaps of these glasses can miss those of real films by about 2 eV either way. Silica's is 9.9 eV against a measured 8.9 (Afanas'ev and Stesmans, 2000), and MgO's barriers on GaN are 2.3 eV for holes and 0.1 for electrons, against a measured 1.2 and 2.8 (Supardan and colleagues, 2019)."], "quench_ps": 13.8, "partly_crystallised": false, "density_g_cm3": 5.047, "optical_permittivity_zz": 4.369, "gap_ev": {"r2scan": 2.899, "hse06": 3.718, "dielectric_dependent_pbe0": 4.276, "dielectric_dependent_pbe0_with_vibrations": 4.08}, "cations": {"Ga": {"anions_around": 3.929, "median_bond_angstrom": 1.906}, "Y": {"anions_around": 6.0, "median_bond_angstrom": 2.321}}, "largest_force_left_ev_angstrom": 0.06, "structure_from_learned_potential": {"lattice_angstrom": [[11.625, 0.0, 0.0], [0.0, 11.625, 0.0], [0.0, 0.0, 11.625]], "sites_fractional": [["O", 0.3025, 0.0233, 0.5883], ["O", 0.6912, 0.5877, 0.1865], ["O", 0.1856, 0.0092, 0.3424], ["Y", 0.4087, 0.1236, 0.7323], ["N", 0.2139, 0.6633, 0.9961], ["O", 0.8417, 0.8068, 0.7243], ["Y", 0.6209, 0.2248, 0.9453], ["Y", 0.8238, 0.9959, 0.1795], ["Y", 0.0055, 0.2887, 0.0391], ["O", 0.3694, 0.1518, 0.2027], ["Y", 0.3002, 0.3857, 0.5206], ["O", 0.6965, 0.8666, 0.236], ["N", 0.9564, 0.2798, 0.6806], ["Y", 0.7837, 0.2676, 0.2594], ["Y", 0.9059, 0.6839, 0.6004], ["O", 0.7295, 0.2459, 0.5417], ["Ga", 0.7683, 0.9998, 0.9417], ["Y", 0.3315, 0.1162, 0.415], ["O", 0.368, 0.6999, 0.2352], ["O", 0.0867, 0.7765, 0.5912], ["Ga", 0.6033, 0.4356, 0.211], ["Ga", 0.4354, 0.5905, 0.3533], ["Y", 0.0645, 0.1361, 0.2765], ["Y", 0.7616, 0.5691, 0.3815], ["N", 0.0244, 0.1498, 0.9006], ["N", 0.4519, 0.1206, 0.9289], ["Y", 0.0501, 0.8829, 0.4275], ["O", 0.3614, 0.4524, 0.9491], ["O", 0.4757, 0.4731, 0.5846], ["N", 0.9601, 0.5976, 0.9977], ["Ga", 0.9821, 0.489, 0.8757], ["O", 0.6268, 0.8346, 0.5592], ["O", 0.7299, 0.5703, 0.5896], ["O", 0.075, 0.8638, 0.8554], ["Y", 0.5717, 0.7448, 0.1985], ["N", 0.8928, 0.9237, 0.0085], ["Ga", 0.2241, 0.5275, 0.8859], ["N", 0.2924, 0.5569, 0.4236], ["O", 0.1579, 0.7729, 0.3155], ["Ga", 0.6603, 0.1165, 0.4756], ["N", 0.1835, 0.9543, 0.0511], ["O", 0.8742, 0.7607, 0.4338], ["O", 0.9424, 0.5368, 0.7282], ["Y", 0.4383, 0.4434, 0.7745], ["Y", 0.3782, 0.5887, 0.072], ["Ga", 0.8911, 0.2021, 0.8149], ["Ga", 0.0946, 0.5867, 0.0793], ["N", 0.6752, 0.4048, 0.3529], ["O", 0.5122, 0.9596, 0.7325], ["N", 0.1177, 0.406, 0.9004], ["Y", 0.2072, 0.6352, 0.5837], ["O", 0.6721, 0.8564, 0.8948], ["Y", 0.1426, 0.2716, 0.7599], ["Y", 0.0342, 0.4154, 0.3335], ["O", 0.3707, 0.7534, 0.6041], ["O", 0.6677, 0.0542, 0.0573], ["Y", 0.2881, 0.8914, 0.2271], ["Y", 0.5764, 0.3393, 0.4957], ["N", 0.1657, 0.5111, 0.2018], ["O", 0.9484, 0.2477, 0.3781], ["O", 0.863, 0.3678, 0.9045], ["O", 0.4277, 0.9626, 0.3581], ["Y", 0.7435, 0.8857, 0.4153], ["Ga", 0.371, 0.7186, 0.7641], ["O", 0.4561, 0.9043, 0.1223], ["O", 0.1614, 0.2373, 0.1305], ["O", 0.5118, 0.1218, 0.5379], ["O", 0.1888, 0.2812, 0.3735], ["Y", 0.9058, 0.156, 0.5376], ["O", 0.6023, 0.3572, 0.8012], ["Ga", 0.6225, 0.6908, 0.8962], ["Y", 0.1523, 0.9563, 0.696], ["N", 0.6897, 0.0971, 0.3192], ["Y", 0.4921, 0.9306, 0.9336], ["O", 0.3358, 0.301, 0.6939], ["O", 0.2336, 0.1043, 0.8036], ["O", 0.1432, 0.4277, 0.6112], ["Y", 0.2709, 0.124, 0.0059], ["Y", 0.5354, 0.0546, 0.2054], ["O", 0.9322, 0.9884, 0.3318], ["N", 0.5727, 0.6628, 0.3853], ["Y", 0.5621, 0.6516, 0.5784], ["N", 0.7558, 0.1097, 0.8242], ["Y", 0.3073, 0.3298, 0.2319], ["O", 0.0408, 0.0236, 0.5699], ["O", 0.9172, 0.1603, 0.152], ["O", 0.414, 0.295, 0.4004], ["O", 0.5188, 0.6971, 0.0153], ["O", 0.9143, 0.4056, 0.1853], ["Y", 0.4534, 0.9145, 0.5481], ["Ga", 0.2004, 0.8203, 0.9528], ["Y", 0.7913, 0.4973, 0.0547], ["Ga", 0.0346, 0.9949, 0.964], ["O", 0.7699, 0.0182, 0.55], ["Ga", 0.9825, 0.4251, 0.6019], ["N", 0.748, 0.5996, 0.889], ["Y", 0.7029, 0.9364, 0.7076], ["O", 0.5211, 0.6556, 0.7748], ["N", 0.9499, 0.517, 0.4714], ["O", 0.331, 0.8425, 0.8541], ["Y", 0.8885, 0.7584, 0.8985], ["Ga", 0.2176, 0.6305, 0.2978], ["O", 0.4469, 0.478, 0.2198], ["Y", 0.7521, 0.4639, 0.756], ["N", 0.6653, 0.3377, 0.0995], ["N", 0.2837, 0.5847, 0.75]]}, "structure_after_r2scan": {"lattice_angstrom": [[11.7, -0.308, -0.059], [-0.308, 11.423, 0.075], [-0.059, 0.075, 11.691]], "sites_fractional": [["O", 0.3044, 0.0219, 0.5891], ["O", 0.689, 0.5843, 0.183], ["O", 0.1837, 0.0081, 0.3373], ["Y", 0.4055, 0.1229, 0.7378], ["N", 0.2154, 0.6638, 0.9907], ["O", 0.8417, 0.8083, 0.725], ["Y", 0.6272, 0.2227, 0.9426], ["Y", 0.8218, 0.9958, 0.1775], ["Y", 0.009, 0.2914, 0.0448], ["O", 0.3665, 0.1565, 0.1979], ["Y", 0.2992, 0.3829, 0.5236], ["O", 0.7179, 0.8457, 0.2372], ["N", 0.9599, 0.2784, 0.6859], ["Y", 0.7849, 0.2702, 0.2707], ["Y", 0.9056, 0.6853, 0.6035], ["O", 0.7383, 0.2511, 0.5322], ["Ga", 0.7702, 0.9963, 0.9415], ["Y", 0.3297, 0.1154, 0.4153], ["O", 0.3683, 0.7011, 0.234], ["O", 0.0902, 0.7773, 0.5903], ["Ga", 0.6003, 0.4306, 0.2116], ["Ga", 0.4356, 0.5862, 0.3514], ["Y", 0.0623, 0.1379, 0.2829], ["Y", 0.7609, 0.572, 0.38], ["N", 0.0255, 0.1542, 0.9061], ["N", 0.454, 0.1202, 0.9322], ["Y", 0.0501, 0.8784, 0.4231], ["O", 0.3574, 0.4543, 0.946], ["O", 0.4739, 0.4705, 0.5863], ["N", 0.9602, 0.5963, 0.9973], ["Ga", 0.9787, 0.488, 0.8766], ["O", 0.6235, 0.8389, 0.5572], ["O", 0.7255, 0.5687, 0.5906], ["O", 0.0734, 0.8628, 0.8541], ["Y", 0.575, 0.7433, 0.1971], ["N", 0.8938, 0.924, 0.0096], ["Ga", 0.2231, 0.5317, 0.8811], ["N", 0.292, 0.553, 0.4208], ["O", 0.1584, 0.7683, 0.3171], ["Ga", 0.665, 0.1174, 0.4729], ["N", 0.1866, 0.9531, 0.0482], ["O", 0.8727, 0.7602, 0.438], ["O", 0.9386, 0.536, 0.7296], ["Y", 0.4373, 0.4458, 0.7759], ["Y", 0.3734, 0.5898, 0.0707], ["Ga", 0.8923, 0.204, 0.8199], ["Ga", 0.096, 0.584, 0.0761], ["N", 0.6698, 0.4019, 0.3536], ["O", 0.5149, 0.9646, 0.7316], ["N", 0.1123, 0.4094, 0.9014], ["Y", 0.2051, 0.6329, 0.5772], ["O", 0.6714, 0.856, 0.8924], ["Y", 0.1416, 0.2702, 0.7668], ["Y", 0.0354, 0.4214, 0.3416], ["O", 0.3758, 0.7516, 0.5976], ["O", 0.6678, 0.0471, 0.0541], ["Y", 0.2888, 0.8937, 0.2258], ["Y", 0.576, 0.3372, 0.5028], ["N", 0.1681, 0.5075, 0.1973], ["O", 0.9496, 0.2501, 0.3824], ["O", 0.8562, 0.3631, 0.9056], ["O", 0.4236, 0.9687, 0.356], ["Y", 0.7464, 0.8863, 0.4147], ["Ga", 0.3737, 0.7219, 0.7578], ["O", 0.4591, 0.9085, 0.125], ["O", 0.1599, 0.2356, 0.1334], ["O", 0.5177, 0.1273, 0.5339], ["O", 0.1874, 0.2766, 0.3771], ["Y", 0.9105, 0.1566, 0.5421], ["O", 0.5959, 0.3513, 0.7953], ["Ga", 0.6217, 0.6893, 0.8969], ["Y", 0.1508, 0.9529, 0.691], ["N", 0.6891, 0.0864, 0.3187], ["Y", 0.4956, 0.9287, 0.9368], ["O", 0.3305, 0.2998, 0.6986], ["O", 0.2308, 0.1001, 0.8062], ["O", 0.1412, 0.4303, 0.6035], ["Y", 0.2756, 0.1283, 0.01], ["Y", 0.5327, 0.0707, 0.1979], ["O", 0.9312, 0.9857, 0.3316], ["N", 0.575, 0.6613, 0.3832], ["Y", 0.5608, 0.6524, 0.5753], ["N", 0.7566, 0.1076, 0.8244], ["Y", 0.302, 0.3323, 0.2358], ["O", 0.044, 0.0254, 0.5639], ["O", 0.9157, 0.1672, 0.1592], ["O", 0.4119, 0.2983, 0.4035], ["O", 0.5172, 0.7014, 0.0131], ["O", 0.9116, 0.4151, 0.1956], ["Y", 0.4569, 0.921, 0.5471], ["Ga", 0.2023, 0.8226, 0.947], ["Y", 0.7901, 0.4942, 0.0584], ["Ga", 0.0385, 0.9952, 0.9635], ["O", 0.7709, 0.0208, 0.5509], ["Ga", 0.9808, 0.426, 0.6055], ["N", 0.7428, 0.5967, 0.8924], ["Y", 0.7024, 0.9354, 0.7078], ["O", 0.5212, 0.6587, 0.7725], ["N", 0.9482, 0.5203, 0.4757], ["O", 0.3325, 0.8451, 0.8477], ["Y", 0.8904, 0.7591, 0.8985], ["Ga", 0.2223, 0.6294, 0.2943], ["O", 0.4471, 0.4789, 0.2167], ["Y", 0.7475, 0.4651, 0.7569], ["N", 0.6609, 0.3271, 0.106], ["N", 0.2833, 0.5835, 0.7434]]}, "run_times": ["r²SCAN and HSE06 on the channel's crystal in our DFT code (8 atoms): 8 s on 16 vCPUs (Intel Xeon).", "melt, quench and vibrations of the glass with PET-MAD, 6 runs (106 atoms): 894 to 1,851 s each on 4 vCPUs (AMD EPYC, Intel Xeon).", "r²SCAN relaxation of the glass in our DFT code, 6 runs (106 atoms): 203 to 1,067 s each on 16 vCPUs (Intel Xeon).", "levels of the glass in our DFT code, once with HSE06 and twice with dielectric-dependent PBE0, 6 runs (106 atoms): 398 to 721 s each on 16 vCPUs (Intel Xeon).", "melt and quench of the insulator on the channel with PET-MAD, 10 runs (280 atoms): 864 to 1,593 s each on 16 vCPUs (AMD EPYC, Intel Xeon).", "r²SCAN relaxation of the stack in our DFT code, 10 runs (376 atoms): 306 to 758 s each on 16 vCPUs (Intel Xeon)."]}